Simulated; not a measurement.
{"formula": "La3Ni3Si7", "space_group": "Amm2", "property": "optical response and colour of a metal", "method": {"name": "r²SCAN", "program": "dft", "known_error": "In our tests on 21 metals, its reflectance near 633 nm missed the measured one by 4 percentage points in the median, but by 19 to 28 in copper, TiN and AuAl₂, and in an earlier test by 38 in VN."}, "notes": ["The spectrum is that of independent particles, without local fields or spin–orbit coupling. The free electrons' damping isn't calculated, but taken as 0.1 eV. The transitions between bands are smeared by 0.1 eV, and their lifetimes, which would smooth peaks and dips, are left out.", "A reflectance is a flat surface's at normal incidence, and the colour is that of its mirror reflection in daylight. They and ε are means over polarisations. The film is free-standing and has that mean ε, and the sunlight is AM1.5G. The sphere is far smaller than the wavelength, and a value for a range is a mean over photon energy.", "r²SCAN misplaces the f levels of La, so the transitions from or to them are unreliable.", "The lowest plasmon is taken as the first energy at which ε₁ rises through zero with an ε₂ under 2, or under 5 if that zero is sharp. The strongest peak of energy loss can lie far higher. Over 8 eV ε₁ often grazes zero, so the plasmon can be many eV wide, and another zero could have counted. Its energy hasn't been tested against measurement."], "structure": {"cell": {"a": 4.221, "b": 4.129, "c": 26.175}, "sites": [["La", "2a", 0, 0, 0], ["La", "2a", 0, 0, 0.3672], ["La", "2b", 0.5, 0, 0.682], ["Ni", "2a", 0, 0, 0.1321], ["Ni", "2b", 0.5, 0, 0.548], ["Ni", "2b", 0.5, 0, 0.8135], ["Si", "2a", 0, 0, 0.2192], ["Si", "2a", 0, 0, 0.5899], ["Si", "2a", 0, 0, 0.7753], ["Si", "2b", 0.5, 0, 0.0902], ["Si", "2b", 0.5, 0, 0.2748], ["Si", "2b", 0.5, 0, 0.4581], ["Si", "2b", 0.5, 0, 0.9059]], "relaxed_in": "r²SCAN", "starting_structure": "a calculated one from the Materials Project"}, "values": {"unscreened_plasma_energy_of_free_electrons_eV": 2.94, "least_unscreened_plasma_energy_over_polarisations_eV": 1.56, "polarisation_of_plasmon_and_onset": "along b", "lowest_plasmon_eV": 15.55, "interband_onset_eV": null, "reflectance_percent": {"450 nm": 50, "550 nm": 53, "633 nm": 55, "650 nm": 56}, "permittivity_at_633_nm": {"ε1": -0.98, "ε2": 20}, "interband_ε2": {"0.5 eV": 72, "0.75 eV": 39, "1 eV": 34, "1.25 eV": 33, "1.5 eV": 29, "2 eV": 20, "3 eV": 14, "5 eV": 11}, "plasmonic_quality_−ε1/ε2_at_633_nm": 0.05, "colour_CIELAB": {"L*": 78, "a*": 1, "b*": 3, "C*": 3}, "sunlight_absorbed_by_an_opaque_piece_percent": 42, "daylight_through_a_10_nm_film_percent": 24, "width_of_hyperbolic_range_eV": 0.0, "absorption_of_a_small_sphere_in_water_um2_per_um3": {"400 to 700 nm": 15, "700 to 1350 nm": 4.7}, "mean_interband_ε2_from_800_to_2500_nm": 38}, "ground_state": {"method": "r²SCAN", "program": "dft", "energy_above_hull_meV_per_atom": 0, "magnetic_order": "none"}, "notes_on_the_results": {"notes": ["The free electrons' plasma energy is 2.94 eV (3.4 along a, 3.5 along b and 1.6 along c). The plasmon is given for light polarised along b, where the crystal conducts best. That polarisation's ε₁ first rises through zero at 1.16 eV, but with an ε₂ of 32 that is too damped to count as a plasmon. The lowest zero that is sharp, or has little loss, is the plasmon at 15.55 eV.", "For light polarised along b, the ε₂ of the transitions between bands is already over 1 at 0.3 eV, the lowest energy that is looked at, so no onset is given. A clear window, in which it stays under 1 just above the plasmon, is looked for only where the plasmon lies under 5 eV.", "At 633 nm, by axis, ε is −3.3 + 19i along a, −2.6 + 21i along b and 2.9 + 21i along c. Depending on the polarisation, it reflects 56% along a, 57% along b and 52% along c, a contrast of 5 points.", "The absorption of a small sphere of it in water has no strong, clear peak between 0.5 and 5 eV, but rises to 47 μm² per μm³ by 5 eV. The sphere's plasmon needs ε₁ near −3.5 and a small ε₂.", "From 0.3 eV, the lowest energy that is looked at, to 2.97 eV, ε₁ is negative for one polarisation and positive for another, and that is the widest of several such stretches. But to count as hyperbolic it has to be larger in size than ε₂ in both, and no such range is 0.05 eV wide. Within that stretch it comes nearest at 0.30 eV, where ε is −93 + 194i along a, −121 + 190i along b and 38 + 95i along c."]}, "run_times": {"this_property": ["r²SCAN single point with independent-particle optics (13 atoms, 432 k-points, 177 bands, k·p interpolation between the k-points): 86 s on 16 vCPUs (AMD EPYC)."]}}